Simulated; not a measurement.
{"formula": "SrCu2GeS4", "space_group": "P3_221", "property": "point defect", "of": {"defect": "Ge vacancy"}, "method": {"name": "HSE06 supercell at one k-point, with the atoms held where r²SCAN left them after a search in PBEsol, and corrected for its size", "program": "VASP 6.6.1, with our DFT code for the band gap and the permittivities, and pydefect 0.10.1 for the correction", "known_error": "This sort of defect wasn't checked systematically, but donors' levels deeper than 0.1 eV were 0.3 eV from measured ones on average, and anion vacancies' 0.5 eV."}, "notes": ["Charges from +2 to −4 were calculated, in a supercell of 72 atoms whose images lie 10.6 Å apart. There, at one mean-value k-point, away from Γ, VASP relaxed 56 defect structures with PBEsol, and then, with r²SCAN, the best at each charge that the defect held. A relaxation stops, often at its first step in the second functional, once it is predicted to gain under 4 meV more in the first or 8 meV in the second, and that gain is counted. One that runs out of steps may have up to 50 meV left. The size correction (after Kumagai and Oba) uses a static permittivity of 10.7 to 11.0 by axis.", "VASP then ran HSE06 on six of the defect's structures and on the perfect cell, with the atoms held. Those are the states that were stable in r²SCAN or might become so, and the hybrid hasn't tested any other charge. The valence-band top is the perfect cell's highest level, moved by r²SCAN's step from its k-point to the true top, and the gap of 2.4 eV is HSE06's by our DFT code.", "At a charge of −2 or above, the vacancy's holes can bond the anions around it in many ways. So further starting structures brought those anions together, or moved one towards the empty site. The most promising new structures, if any, were also relaxed in r²SCAN, and count where it finds them clearly lower. A still lower one isn't ruled out.", "The remaining notes are on the crystal's structure and ground state.", "r²SCAN puts Cu's and Ag's filled d levels too high, so such a compound's gap is typically 0.6 to 1.1 eV too narrow, and can close."], "caution": "Some of these results are doubtful; see the notes after them.", "values": {"host_band_gap_eV": 2.39, "stable_charges": null, "transition_levels": [{"charges": "+2/+1", "above_valence_band_eV": null, "below_conduction_band_eV": null}, {"charges": "+1/-1", "above_valence_band_eV": null, "below_conduction_band_eV": null}, {"charges": "-1/-4", "above_valence_band_eV": null, "below_conduction_band_eV": null}]}, "structure": {"cell": {"a": 6.138, "c": 15.208}, "sites": [["Sr", "3a", 0.4454, 0, "2/3"], ["Cu", "6c", 0.0752, 0.4237, 0.5782], ["Ge", "3b", 0.2854, 0, "1/6"], ["S", "6c", 0.0371, 0.5277, 0.948], ["S", "6c", 0.1022, 0.7674, 0.5022]], "relaxed_in": "r²SCAN", "starting_structure": "a measured one from the Crystallography Open Database"}, "ground_state": {"method": "r²SCAN", "program": "our DFT code", "energy_above_hull_meV_per_atom": 0, "magnetic_order": "none"}, "notes_on_the_results": {"notes": ["The study in r²SCAN has these doubts. A separate search, for the crystal's doping limits, found this defect lower, with a formation energy at the valence-band top of 6.88 eV at a charge of −3. So which charges are stable isn't settled, nor is any level or energy that this undercuts. With the Fermi level at the conduction-band bottom, Cu on Ge's site and a distant vacancy of Cu together cost 2.4 eV less, so there this vacancy may turn into such a pair. Whether a charge more positive than −3 is stable isn't known, since that turns on an energy that this method can't give. The hybrid ran only on its structures, so a level beside a charge of −2, −3 and −4 isn't settled here either.", "At a charge of 0 it was run only without spin, between two states that have spin. So a lower state there may have been missed, and the level that skips it isn't settled.", "As the Fermi level rises through the gap, the defect's charge seems to go from +2 to +1, then −1, then −4. (+2/+1) isn't settled, and came out 0.53 eV above the valence-band top and 1.85 eV below the conduction-band bottom. (+1/−1) isn't settled, and came out 0.80 eV above the valence-band top and 1.58 eV below the conduction-band bottom. It takes more than one electron at once (negative U), and there the charge 0 lies 0.16 eV higher. (−1/−4) isn't settled: at a charge of −3, the search for a trapped hole found only one that has at most a quarter of its orbital on any one atom, and whose depth this method can't give. Such a carrier can still be a small polaron that one atom shares with its neighbours. By r²SCAN or r²SCAN+rVV10, with the self-interaction taken out, most that we examined had over two thirds of their orbital on seven atoms. Whatever that state's energy, the charges −2 and −4 cross 1.60 eV above the valence-band top and 0.79 eV below the conduction-band bottom. The charge of −1 may not be stable at all, since the state at a charge of −3 may lie lower.", "Counting from the valence-band top, the study from r²SCAN's energies, in the same gap, has (+2/+1) at 0.37 eV; (+1/0) at 0.46 eV; (0/−1) at 1.04 eV; (−1/−2) at 1.24 eV; (−2/−4) unsettled at 1.89 eV. Not all of that study's levels are settled.", "At a charge of −4, its 4 nearest S (at first 2.23 Å away) move by under 0.05 Å on average. At a charge of −1, with one unpaired electron and 47% of the atoms' spin on two S, its 4 nearest S (at first 2.23 Å away) move by up to 0.4 Å inwards, and two S have formed a bond of 2.13 Å. At a charge of +1, with one unpaired electron and 63% of the atoms' spin on one S and one Cu, one S atom nearby moves 1.5 Å towards the site, and then has 2 S at 2.08 to 2.28 Å and 1 Cu at 2.32 Å. At a charge of +2, one S atom nearby moves 2.2 Å, into the empty site, and then has 3 S at 2.10 to 2.24 Å.", "These further numbers aren't settled. By HSE06's own states, at +2, +1, 0, −1, −2 and −4, (−1/−4) lies 0.69 eV below the conduction-band bottom.", "At a charge of +2 it has in effect become S on Ge's site beside a vacancy of S. No barrier to that change was calculated, so a plain vacancy may persist, with other levels. Only the nearest neighbours are listed, so longer bonds may be left out.", "In r²SCAN another spin lay about as low at a charge of 0, −1 and −2. The hybrid wasn't run with that spin, so such a charge may be more stable than it seems here.", "The remaining notes are on the crystal's structure and ground state.", "The crystal's relaxation began in space group P3_2 with 24 atoms in the primitive cell, and ended within 0.03 Å of the higher symmetry of space group P3_221.", "An estimate puts this formula's other structure higher. It rests on a stored DFT result in ABINIT's r²SCAN, shifted by a fit to the scale of our DFT code's r²SCAN. Only the shift depends on a structure that a learned potential relaxed."]}, "run_times": {"this_property": ["Our DFT code, r²SCAN single point, 2 runs (24 atoms): 23 s (72 k-points) and 28 s (32 k-points) on 4 vCPUs.", "Our DFT code, HSE06 single point with band energies (24 atoms, 32 k-points, bands at 4 k-points): 4.4 min on 16 vCPUs (AMD EPYC).", "Our DFT code, r²SCAN single point with band energies (24 atoms, 50 k-points, bands at 4 k-points): 16 s on 16 vCPUs (AMD EPYC).", "Our DFT code, r²SCAN DFPT Γ-point phonons, permittivity and Born charges with their ground state (24 atoms, 36 k-points, further k-points of its own for the field's response): 4.0 min on 16 vCPUs (Intel Xeon).", "pydefect, finite-size charge corrections, 61 runs: 2 to 5 s each on 4 vCPUs, summing to 2.9 min.", "Its runs, timed or not, include those on the perfect crystal, and the semilocal search for the defect's structures."]}}